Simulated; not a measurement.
{"formula": "MgRhF6", "space_group": "P312", "property": "altermagnetism and spin splitting", "method": {"name": "r²SCAN", "program": "dft", "known_error": "Its classing of a given order agreed with a second analysis for all 137 antiferromagnets in our tests, so it is as sure as the calculated order and structure."}, "notes": ["In the calculated order, spins are opposed in all of the Rh–Rh pairs at 4.61 Å and in none at 4.83 Å. The real crystal's pattern can be another.", "The remaining notes are on the crystal's structure and ground state.", "r²SCAN can choose the wrong magnetic order, or give one to a crystal that really has none."], "caution": "The crystal's structure or ground state is in some doubt; see the notes after the results.", "structure": {"cell": {"a": 4.826, "c": 4.605}, "sites": [["Mg", "1a", 0, 0, 0], ["Rh", "1d", "1/3", "2/3", 0.5], ["F", "6l", 0.0154, 0.344, 0.2537]], "relaxed_in": "r²SCAN", "starting_structure": "a calculated one from the Alexandria database"}, "values": {"is_altermagnet": false, "largest_spin_moment_within_a_sphere_μB": 0.57}, "ground_state": {"method": "r²SCAN", "program": "dft", "energy_above_hull_meV_per_atom": 15, "magnetic_order": "antiferromagnetic"}, "notes_on_the_results": {"notes": ["It isn't an altermagnet, since a translation takes one spin's atoms to the other's, which makes the two spins' bands the same at every k-point. None of the orders that were searched is one.", "The remaining notes are on the crystal's structure and ground state.", "The crystal lies 15 meV per atom above another structure of this formula, one from the Materials Project in space group R-3.", "Without a U, the gap in r²SCAN of a compound with moments on an open d shell can be several times too narrow.", "The ground state leaves out spin–orbit coupling, which is strong on Rh, and can change or remove the moments, and with them the order and any gap."]}}